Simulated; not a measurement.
{"material": "YB₁₂ on Cd₂SeTe(001)", "family": "metallic compounds on III–V and II–VI semiconductors", "design": {"semiconductor": "Cd2SeTe", "face": "(001)", "contact": "YB12"}, "name": "YB₁₂ on Cd₂SeTe(001)", "semiconductor": "Cd2SeTe", "semiconductor_face": "(001)", "contact": "YB12", "contact_structure": "relaxed from COD 2310102", "contact_space_group": "Fm-3m", "spin": "none, so any magnetic order is left out", "terminating_element": null, "segregated_element": null, "method": "Periodic cells of alternating semiconductor and contact, each with two interfaces and its own orientation of the contact, which takes the strain. The learned potential PET-MAD chose each cell's endings and arrangement. Our DFT code then relaxed all but the semiconductor's middle in r²SCAN (PAW, 480 eV). A barrier joins r²SCAN's Fermi level to the bulk's HSE06 band edges through the electrostatic potential in that middle, with spin–orbit coupling in the valence edge. It and the interface energy are means of the cell's two interfaces. The interface energy is against the bulk semiconductor and the strained contact, whose strain energy is the learned potential's, at the chemical potentials given, which are in the middle of any range that is left free, and against the pure element for any added atoms. That with no reservoir has each cell at the potentials that favour it least, of those that the two crystals allow with the difference between the two mixed elements held as given. A relaxation has settled once its forces are under 0.12 eV/Å and the next step promises under 0.03 eV, or once they are under 0.35 eV/Å and two steps have gained under 0.03 eV.", "check_against_measurements": {"summary": "This method failed its comparison with measurements on such contacts. Against 47 published barriers of cleanly laid contacts on III–V crystals, nearly all pure metals and two on an antimony-covered face, it was 0.30 eV off (root mean square), and 0.19 eV too low on average. The difference between two contacts on one crystal was 0.22 eV off, which is worse than the 0.17 eV of predicting none, though the difference between two semiconductors under one metal did beat that. These compounds, the ordered alloys and interface energies are unchecked. So these values are this method's, and aren't known to be a real contact's.", "properties": {}}, "notes": ["every interface is clean and at 0 K; the search lets the outer 3 to 4 Å of each crystal mix, which for a reactive metal can take up most or all of the contact, as that may be only 11 Å thick", "the search is short and can miss the lowest arrangement, and the barriers have no image lowering or band bending", "the k-mesh is shifted to leave out the zone's centre, so states at a band's very edge aren't sampled; a negative barrier means that the Fermi level lies in the band, and its size is rough", "VASP supplied the band edges' small steps from the k-mesh to the true extrema, and the spin–orbit shift", "the two mixed elements' chemical potentials differ as the energies of formation of CdSe and CdTe do, or as nearly as the contact allows", "Cd₂SeTe is an ordered crystal, which stands for the alloy with equal parts", "a parent compound's calculated gap is 0.2 to 0.4 eV too narrow, so this crystal's is probably narrower than the real alloy's", "the comparison with measurements above has no II–VI crystal; in a separate one, electron barriers on ZnS, ZnTe and CdTe were nearly 0.4 eV too low"], "caution": "Some of these results are doubtful; see the notes after them.", "electron_barrier_eV": 0.0, "hole_barrier_eV": 1.09, "hse06_band_gap_eV": 1.1, "interface_energy_J_per_m2": 1.6, "interface_energy_with_no_reservoir_J_per_m2": 2.45, "values_are": "means over the cells", "cells_without_a_result": 0, "barrier_standard_error_eV": 0.14, "barrier_standard_error_is": "from the 0.14 eV by which such a contact's cells usually scatter", "chemical_potentials_against_the_elements_eV": {"Cd": -0.55, "Se": -0.95, "Te": -0.55, "Y": -1.74, "B": -0.14}, "cells": [{"contact_face": "(100)", "contact_strains_percent": [-5.0, -5.0], "area_angstrom2": 101.3, "formula": "B168Cd45Se26Te26Y18", "electron_barrier_eV": 0.0, "hole_barrier_eV": 1.09, "interface_energy_J_per_m2": 1.6, "rough_electron_barriers_at_the_semiconductors_upper_and_lower_faces_from_the_field_in_its_middle_eV": [-0.11, 0.12], "k_mesh": [4, 4, 1], "largest_force_eV_per_angstrom": 0.107, "relaxation_settled": true, "thickest_mixed_layer_angstrom": 2.4, "contact_atoms": 186, "contact_atoms_over_3.6_angstrom_from_the_semiconductors": 129, "structure_from_the_learned_potential": {"lattice_angstrom": [[-9.0, 4.501, 0.0], [-4.5, -9.002, 0.0], [-1.952, 2.72, 46.33]], "species": ["B", "B", "B", "B", "B", "B", "B", "B", "B", "B", "B", "B", "B", "B", "B", "B", "B", "B", "Y", "B", "B", "Y", "B", "Y", "B", "Y", "B", "B", "B", "B", "B", "B", "B", "B", "B", "B", "B", "B", "B", "B", "B", "B", "B", "Te", "B", "Se", "Se", "Se", "Se", "Se", "Cd", "Cd", "Y", "Cd", "Cd", "Cd", "Te", "Te", "Te", "Te", "Te", "Cd", "Cd", "Cd", "Cd", "Cd", "Se", "Se", "Se", "Se", "Se", "Cd", "Cd", "Cd", "Cd", "Cd", "Te", "Te", "Te", "Te", "Te", "Cd", "Cd", "Cd", "Cd", "Cd", "Se", "Se", "Se", "Se", "Se", "Cd", "Cd", "Cd", "Cd", "Cd", "Te", "Te", "Te", "Te", "Te", "Cd", "Cd", "Cd", "Cd", "Cd", "Se", "Se", "Se", "Se", "Se", "Cd", "Cd", "Cd", "Cd", "Cd", "Te", "Te", "Te", "Te", "Te", "Cd", "Cd", "Cd", "Cd", "Cd", "Se", "Se", "Se", "Se", "Se", "Cd", "Cd", "Cd", "Cd", "Cd", "Te", "Te", "Te", "Y", "Te", "Se", "Te", "B", "B", "B", "B", "B", "B", "B", "B", "Y", "B", "B", "Y", "B", "B", "B", "B", "Y", "B", "B", "Y", "B", "B", "B", "B", "B", "B", "B", "B", "B", "B", "B", "B", "B", "B", "B", "B", "B", "B", "B", "B", "B", "B", "B", "B", "B", "B", "B", "B", "B", "B", "B", "B", "B", "B", "B", "B", "B", "B", "B", "B", "B", "B", "B", "B", "B", "B", "B", "B", "Y", "Y", "Y", "Y", "B", "B", "B", "B", "B", "B", "B", "B", "B", "B", "B", "B", "B", "B", "B", "B", "B", "B", "B", "B", "B", "B", "B", "B", "B", "B", "B", "B", "B", "B", "B", "B", "B", "B", "B", "B", "B", "B", "B", "B", "B", "B", "B", "B", "B", "B", "B", "B", "Y", "Y", "Y", "Y", "B", "B", "B", "B", "B", "B", "B", "B", "B", "B", "B", "B", "B", "B", "B", "B"], "cartesian_positions_angstrom": [[-4.351, -5.367, -18.672], [-4.142, -1.606, -18.68], [-6.604, 1.357, -18.626], [-6.47, -6.011, -18.59], [-7.118, -0.283, -18.6], [-8.548, 0.654, -18.548], [-5.775, -4.431, -18.606], [-2.212, -0.928, -18.509], [-2.683, -2.537, -18.515], [-3.606, 0.043, -18.519], [-8.797, -3.099, -18.477], [-11.054, -3.808, -18.367], [-5.041, -6.933, -18.407], [-8.038, 2.291, -18.392], [-9.517, -4.694, -18.402], [-10.319, -2.238, -18.291], [-4.646, -0.471, -17.33], [-4.505, -4.318, -17.324], [-8.814, -6.835, -17.319], [-3.78, -2.827, -17.308], [-6.809, -4.961, -17.281], [-10.868, -0.069, -17.243], [-6.186, 0.211, -17.269], [-6.29, -2.427, -17.267], [-8.341, -4.162, -17.155], [-8.853, 4.367, -17.11], [-7.981, -0.397, -17.155], [-4.139, -6.143, -17.129], [-6.91, 2.336, -17.09], [-10.643, -5.012, -17.053], [-11.635, -2.572, -17.021], [-8.93, -2.126, -16.992], [-5.939, -6.52, -16.945], [-2.935, -0.268, -16.944], [-8.551, 1.609, -16.887], [-2.271, -1.975, -16.865], [-3.884, -1.528, -16.222], [-5.424, -5.079, -16.14], [-7.201, 0.856, -16.082], [-9.941, 1.934, -15.915], [-10.289, -2.311, -15.884], [-11.111, -3.814, -15.843], [-9.392, -3.844, -15.812], [-6.741, -7.856, -15.368], [-9.691, 0.753, -14.751], [-10.886, -0.879, -14.482], [-4.226, -1.328, -14.283], [-12.204, -4.362, -14.202], [-7.685, 0.385, -14.185], [-5.693, -4.777, -14.143], [-8.438, -4.978, -14.033], [-1.53, -1.758, -13.578], [-6.37, -2.313, -12.993], [-6.947, 2.503, -12.645], [-11.413, -2.53, -12.332], [-2.071, 0.588, -12.161], [-8.911, -6.653, -11.44], [-8.877, -2.333, -11.134], [-9.179, 2.276, -10.954], [-4.359, -2.231, -10.842], [-4.671, -6.705, -10.803], [-8.962, -4.586, -9.385], [-9.004, -0.048, -9.369], [-4.556, 0.04, -9.275], [-13.459, -4.503, -9.177], [-4.53, -4.411, -9.124], [-11.166, -4.523, -7.836], [-11.205, -0.019, -7.81], [-6.823, -4.511, -7.788], [-6.791, 0.024, -7.842], [-2.29, 0.028, -7.814], [-6.75, 2.25, -6.324], [-11.251, -2.25, -6.324], [-6.75, -6.751, -6.324], [-6.75, -2.25, -6.324], [-2.25, -2.25, -6.324], [-4.5, 2.25, -4.631], [-9.0, -2.25, -4.631], [-4.5, -6.751, -4.631], [-4.5, -2.25, -4.631], [-9.0, 2.25, -4.631], [-9.0, -4.501, -2.94], [-9.0, 0.0, -2.94], [-4.5, -4.501, -2.94], [-4.5, 0.0, -2.94], [0.0, 0.0, -2.94], [-11.251, -4.501, -1.47], [-11.251, 0.0, -1.47], [-6.75, -4.501, -1.47], [-6.75, 0.0, -1.47], [-2.25, 0.0, -1.47], [-6.75, 2.25, 0.0], [-11.251, -2.25, 0.0], [-6.75, -6.751, 0.0], [-6.75, -2.25, 0.0], [-2.25, -2.25, 0.0], [-4.5, 2.25, 1.693], [-9.0, -2.25, 1.693], [-4.5, -6.751, 1.693], [-4.5, -2.25, 1.693], [-9.0, 2.25, 1.693], [-9.0, -4.501, 3.384], [-9.0, 0.0, 3.384], [-4.5, -4.501, 3.384], [-4.5, 0.0, 3.384], [0.0, 0.0, 3.384], [-11.251, -4.501, 4.854], [-11.251, 0.0, 4.854], [-6.75, -4.501, 4.854], [-6.75, 0.0, 4.854], [-2.25, 0.0, 4.854], [-6.75, 2.25, 6.324], [-11.251, -2.25, 6.324], [-6.75, -6.751, 6.324], [-6.75, -2.25, 6.324], [-2.25, -2.25, 6.324], [-4.504, 2.256, 7.973], [-8.994, -2.244, 8.019], [-4.491, -6.721, 7.985], [-4.511, -2.375, 8.1], [-9.002, 2.344, 8.04], [-8.853, -4.525, 9.66], [-4.61, -0.012, 9.611], [-9.022, 0.054, 9.644], [-4.477, -8.877, 9.739], [-4.511, -4.658, 9.88], [-2.313, 0.027, 11.061], [-11.124, -4.36, 11.183], [-6.829, 0.126, 11.144], [-11.164, -0.116, 11.286], [-6.779, -4.643, 11.341], [-7.559, -6.887, 12.426], [-10.155, -2.239, 12.459], [-5.634, -2.106, 12.525], [-2.902, -2.246, 12.514], [-7.051, 2.432, 12.529], [-9.457, 2.843, 14.123], [-7.972, -2.38, 14.23], [-5.056, 1.456, 14.385], [-8.009, 0.473, 15.217], [-3.926, -1.918, 15.827], [-5.2, -6.046, 15.83], [-10.768, -4.141, 15.832], [-5.527, -4.845, 17.461], [-4.742, -7.204, 17.462], [-9.827, 0.898, 17.505], [-9.242, -0.898, 17.509], [-9.241, -4.867, 17.54], [-7.668, 1.644, 17.565], [-7.049, -0.193, 17.565], [-3.221, -0.4, 17.547], [-0.556, -0.861, 17.578], [-4.763, -3.324, 17.576], [-12.22, -3.458, 17.576], [-7.379, -2.92, 17.612], [-7.728, -5.63, 17.598], [-2.471, 1.117, 17.598], [-2.392, -2.731, 17.61], [-9.979, -2.532, 17.616], [-2.892, -5.277, 17.636], [-6.95, 3.277, 17.623], [-5.498, -1.056, 17.633], [-5.042, 1.51, 17.652], [-2.689, -1.498, 18.787], [-4.988, -5.974, 18.787], [-9.475, -3.689, 18.795], [-7.434, -6.788, 18.807], [-11.944, -4.591, 18.824], [-5.208, -2.258, 18.827], [-6.586, -5.259, 18.823], [-5.837, -7.504, 18.821], [-3.599, -3.003, 18.854], [-11.104, -3.03, 18.861], [-10.322, -5.24, 18.871], [-4.301, -0.768, 18.874], [-9.722, -0.061, 18.913], [-8.806, 1.406, 18.929], [-8.11, -0.686, 18.932], [-7.184, 0.784, 18.944], [-1.633, -1.121, 20.053], [-3.925, -5.622, 20.06], [-8.398, -3.354, 20.058], [-8.519, 4.078, 20.068], [-6.271, -2.637, 20.072], [-3.998, 1.854, 20.082], [-10.801, -0.416, 20.115], [-6.109, 1.146, 20.137], [-0.979, 0.464, 20.097], [-6.916, -4.221, 20.101], [-7.748, -1.769, 20.149], [-3.272, -4.038, 20.13], [-9.169, 2.493, 20.146], [-11.454, -2.001, 20.134], [-9.962, -6.269, 20.141], [-4.637, 0.271, 20.143], [-8.058, -4.494, 21.407], [-5.787, -0.022, 21.427], [-3.608, -6.757, 21.416], [-1.352, -2.254, 21.407], [-5.856, -3.76, 21.416], [-3.558, 0.753, 21.422], [-10.362, -1.542, 21.413], [-8.073, 3.002, 21.418], [-8.844, -2.278, 21.41], [-6.555, 2.274, 21.425], [-4.345, -4.519, 21.417], [-2.051, -0.005, 21.406], [-6.565, -1.514, 21.423], [-8.811, -6.003, 21.422], [-2.127, -3.751, 21.414], [-4.36, -8.269, 21.412], [-8.453, 0.364, 21.415], [-10.71, -4.134, 21.402], [-3.952, -1.886, 21.404], [-6.206, -6.384, 21.383], [-8.587, -3.419, 22.692], [-6.302, 1.081, 22.671], [-4.114, -5.682, 22.701], [-1.824, -1.182, 22.69], [-6.076, -2.599, 22.702], [-8.32, -7.085, 22.705], [-10.583, -0.346, 22.65], [-12.841, -4.838, 22.69], [-6.994, -4.039, 22.794], [-4.706, 0.444, 22.766], [-11.513, -1.778, 22.774], [-9.233, 2.696, 22.748], [-7.677, -1.976, 22.76], [-5.416, 2.551, 22.764], [-3.18, -4.251, 22.781], [-0.933, 0.277, 22.79], [-4.967, -2.248, 23.914], [-7.234, -6.716, 23.938], [-9.49, 0.016, 23.866], [-11.756, -4.456, 23.909], [-2.905, -1.562, 23.914], [-5.212, -6.044, 23.928], [-7.404, 0.711, 23.879], [-9.687, -3.765, 23.91], [-4.343, -0.649, 23.983], [-6.639, -5.115, 24.041], [-8.869, 1.605, 23.962], [-11.151, -2.861, 23.992], [-3.528, -3.164, 24.004], [-5.802, -7.641, 24.028], [-8.039, -0.885, 23.976], [-10.293, -5.359, 23.974], [-4.659, -3.42, 25.283], [-2.46, 1.124, 25.322], [-9.25, -1.101, 25.238], [-6.943, 3.38, 25.242], [-2.452, -2.666, 25.288], [-4.755, -7.1, 25.329], [-6.921, -0.398, 25.2], [-9.234, -4.865, 25.267], [-5.411, -1.136, 25.249], [-7.723, -5.633, 25.322], [-9.953, 1.067, 25.233], [-12.23, -3.345, 25.27], [-3.185, -0.408, 25.279], [-5.468, -4.912, 25.331], [-7.689, 1.879, 25.202], [-9.995, -2.611, 25.269], [-5.065, 1.496, 25.212], [-7.343, -2.997, 25.264], [-0.57, -0.775, 25.234], [-2.855, -5.269, 25.327], [-5.184, -2.33, 26.49], [-7.511, -6.81, 26.63], [-9.714, -0.042, 26.547], [-11.975, -4.527, 26.495], [-2.643, -1.484, 26.573], [-4.993, -5.951, 26.649], [-7.16, 0.776, 26.416], [-9.501, -3.69, 26.542], [-3.585, -2.916, 26.71], [-5.904, -7.402, 26.726], [-8.102, -0.635, 26.537], [-10.381, -5.15, 26.6], [-4.251, -0.903, 26.621], [-6.603, -5.36, 26.738], [-8.751, 1.362, 26.538], [-11.106, -3.05, 26.639]]}, "structure_relaxed_in_r2scan": {"lattice_angstrom": [[-9.0, 4.501, 0.0], [-4.5, -9.002, 0.0], [-1.844, 2.552, 46.518]], "species": ["B", "B", "B", "B", "B", "B", "B", "B", "B", "B", "B", "B", "B", "B", "B", "B", "B", "B", "Y", "B", "B", "Y", "B", "Y", "B", "Y", "B", "B", "B", "B", "B", "B", "B", "B", "B", "B", "B", "B", "B", "B", "B", "B", "B", "Te", "B", "Se", "Se", "Se", "Se", "Se", "Cd", "Cd", "Y", "Cd", "Cd", "Cd", "Te", "Te", "Te", "Te", "Te", "Cd", "Cd", "Cd", "Cd", "Cd", "Se", "Se", "Se", "Se", "Se", "Cd", "Cd", "Cd", "Cd", "Cd", "Te", "Te", "Te", "Te", "Te", "Cd", "Cd", "Cd", "Cd", "Cd", "Se", "Se", "Se", "Se", "Se", "Cd", "Cd", "Cd", "Cd", "Cd", "Te", "Te", "Te", "Te", "Te", "Cd", "Cd", "Cd", "Cd", "Cd", "Se", "Se", "Se", "Se", "Se", "Cd", "Cd", "Cd", "Cd", "Cd", "Te", "Te", "Te", "Te", "Te", "Cd", "Cd", "Cd", "Cd", "Cd", "Se", "Se", "Se", "Se", "Se", "Cd", "Cd", "Cd", "Cd", "Cd", "Te", "Te", "Te", "Y", "Te", "Se", "Te", "B", "B", "B", "B", "B", "B", "B", "B", "Y", "B", "B", "Y", "B", "B", "B", "B", "Y", "B", "B", "Y", "B", "B", "B", "B", "B", "B", "B", "B", "B", "B", "B", "B", "B", "B", "B", "B", "B", "B", "B", "B", "B", "B", "B", "B", "B", "B", "B", "B", "B", "B", "B", "B", "B", "B", "B", "B", "B", "B", "B", "B", "B", "B", "B", "B", "B", "B", "B", "B", "Y", "Y", "Y", "Y", "B", "B", "B", "B", "B", "B", "B", "B", "B", "B", "B", "B", "B", "B", "B", "B", "B", "B", "B", "B", "B", "B", "B", "B", "B", "B", "B", "B", "B", "B", "B", "B", "B", "B", "B", "B", "B", "B", "B", "B", "B", "B", "B", "B", "B", "B", "B", "B", "Y", "Y", "Y", "Y", "B", "B", "B", "B", "B", "B", "B", "B", "B", "B", "B", "B", "B", "B", "B", "B"], "cartesian_positions_angstrom": [[-4.386, -5.208, -18.668], [-4.177, -1.434, -18.752], [-6.688, 1.542, -18.69], [-6.514, -5.858, -18.601], [-7.16, -0.101, -18.654], [-8.583, 0.861, -18.634], [-5.813, -4.256, -18.627], [-2.301, -0.765, -18.55], [-2.754, -2.392, -18.543], [-3.699, 0.219, -18.55], [-8.836, -2.92, -18.428], [-11.072, -3.613, -18.391], [-5.073, -6.793, -18.417], [-8.123, 2.493, -18.437], [-9.574, -4.532, -18.387], [-10.354, -2.02, -18.331], [-4.72, -0.333, -17.356], [-4.588, -4.148, -17.322], [-8.885, -6.675, -17.32], [-3.871, -2.649, -17.342], [-6.835, -4.816, -17.293], [-10.968, 0.088, -17.213], [-6.26, 0.363, -17.298], [-6.403, -2.277, -17.259], [-8.364, -4.043, -17.144], [-8.901, 4.529, -17.091], [-8.084, -0.174, -17.239], [-4.167, -6.027, -17.13], [-7.012, 2.558, -17.146], [-10.743, -4.878, -17.058], [-11.638, -2.435, -17.042], [-9.019, -1.731, -17.082], [-5.997, -6.388, -16.96], [-3.014, -0.106, -16.972], [-8.619, 1.781, -16.919], [-2.347, -1.814, -16.896], [-3.942, -1.37, -16.235], [-5.446, -4.986, -16.136], [-7.266, 1.048, -16.147], [-10.024, 2.099, -15.955], [-10.168, -2.198, -15.883], [-11.089, -3.631, -15.804], [-9.478, -4.055, -15.847], [-6.801, -7.726, -15.392], [-9.77, 0.926, -14.8], [-10.91, -0.737, -14.462], [-4.323, -1.25, -14.317], [-12.294, -4.146, -14.224], [-7.739, 0.544, -14.258], [-5.769, -4.728, -14.13], [-8.549, -5.121, -14.021], [-1.551, -1.612, -13.527], [-6.384, -2.295, -12.977], [-6.954, 2.684, -12.73], [-11.463, -2.376, -12.314], [-2.103, 0.652, -12.11], [-8.994, -6.689, -11.305], [-8.901, -2.331, -11.131], [-9.1, 2.244, -10.928], [-4.354, -2.251, -10.848], [-4.671, -6.671, -10.7], [-8.985, -4.572, -9.362], [-8.949, -0.048, -9.339], [-4.571, 0.047, -9.31], [-13.479, -4.539, -9.184], [-4.512, -4.38, -9.068], [-11.184, -4.517, -7.804], [-11.171, -0.011, -7.778], [-6.835, -4.501, -7.758], [-6.76, 0.008, -7.791], [-2.309, 0.021, -7.796], [-6.75, 2.25, -6.324], [-11.251, -2.25, -6.324], [-6.75, -6.751, -6.324], [-6.75, -2.25, -6.324], [-2.25, -2.25, -6.324], [-4.5, 2.25, -4.631], [-9.0, -2.25, -4.631], [-4.5, -6.751, -4.631], [-4.5, -2.25, -4.631], [-9.0, 2.25, -4.631], [-9.0, -4.501, -2.94], [-9.0, 0.0, -2.94], [-4.5, -4.501, -2.94], [-4.5, 0.0, -2.94], [0.0, 0.0, -2.94], [-11.251, -4.501, -1.47], [-11.251, 0.0, -1.47], [-6.75, -4.501, -1.47], [-6.75, 0.0, -1.47], [-2.25, 0.0, -1.47], [-6.75, 2.25, 0.0], [-11.251, -2.25, 0.0], [-6.75, -6.751, 0.0], [-6.75, -2.25, 0.0], [-2.25, -2.25, 0.0], [-4.5, 2.25, 1.693], [-9.0, -2.25, 1.693], [-4.5, -6.751, 1.693], [-4.5, -2.25, 1.693], [-9.0, 2.25, 1.693], [-9.0, -4.501, 3.384], [-9.0, 0.0, 3.384], [-4.5, -4.501, 3.384], [-4.5, 0.0, 3.384], [0.0, 0.0, 3.384], [-11.251, -4.501, 4.854], [-11.251, 0.0, 4.854], [-6.75, -4.501, 4.854], [-6.75, 0.0, 4.854], [-2.25, 0.0, 4.854], [-6.75, 2.25, 6.324], [-11.251, -2.25, 6.324], [-6.75, -6.751, 6.324], [-6.75, -2.25, 6.324], [-2.25, -2.25, 6.324], [-4.502, 2.253, 7.968], [-8.998, -2.254, 8.016], [-4.491, -6.714, 7.993], [-4.512, -2.371, 8.089], [-9.007, 2.323, 8.035], [-8.861, -4.532, 9.666], [-4.603, -0.014, 9.617], [-9.05, 0.038, 9.659], [-4.489, -8.897, 9.723], [-4.526, -4.64, 9.888], [-2.309, 0.038, 11.059], [-11.146, -4.404, 11.174], [-6.835, 0.138, 11.11], [-11.188, -0.111, 11.3], [-6.795, -4.627, 11.348], [-7.578, -6.879, 12.424], [-10.212, -2.274, 12.415], [-5.74, -2.054, 12.532], [-3.005, -2.222, 12.481], [-7.059, 2.406, 12.582], [-9.472, 2.853, 14.134], [-8.069, -2.349, 14.252], [-5.045, 1.348, 14.381], [-8.086, 0.489, 15.289], [-3.782, -2.037, 15.882], [-5.512, -6.144, 15.923], [-10.839, -4.325, 15.888], [-5.451, -4.863, 17.577], [-4.687, -7.158, 17.561], [-9.749, 0.946, 17.591], [-9.103, -0.812, 17.546], [-9.248, -4.795, 17.546], [-7.655, 1.644, 17.634], [-7.116, -0.174, 17.598], [-3.183, -0.488, 17.547], [-0.488, -0.847, 17.482], [-4.704, -3.351, 17.638], [-12.171, -3.39, 17.608], [-7.331, -2.901, 17.457], [-7.748, -5.519, 17.773], [-2.393, 0.971, 17.769], [-2.301, -2.738, 17.739], [-9.826, -2.282, 17.973], [-2.833, -5.244, 17.54], [-6.925, 3.238, 17.722], [-5.655, -0.937, 17.964], [-5.017, 1.515, 17.545], [-2.596, -1.473, 18.842], [-4.874, -5.949, 18.83], [-9.343, -3.637, 18.816], [-7.467, -6.822, 18.786], [-11.969, -4.583, 18.836], [-5.268, -2.296, 18.839], [-6.503, -5.34, 18.936], [-5.803, -7.415, 18.935], [-3.589, -2.928, 18.959], [-11.04, -3.051, 18.934], [-10.308, -5.137, 18.953], [-4.253, -0.827, 18.946], [-9.754, -0.067, 18.962], [-8.734, 1.323, 19.087], [-8.112, -0.546, 19.114], [-7.078, 0.824, 18.997], [-1.494, -1.082, 20.094], [-3.783, -5.579, 20.099], [-8.226, -3.309, 20.084], [-8.563, 4.064, 20.095], [-6.351, -2.681, 20.098], [-4.066, 1.826, 20.08], [-10.881, -0.442, 20.141], [-5.952, 1.199, 20.162], [-0.952, 0.532, 20.229], [-6.851, -4.295, 20.241], [-7.726, -1.693, 20.299], [-3.262, -3.966, 20.264], [-9.1, 2.453, 20.286], [-11.405, -2.056, 20.265], [-9.934, -6.184, 20.249], [-4.565, 0.219, 20.258], [-8.02, -4.494, 21.503], [-5.746, -0.016, 21.509], [-3.557, -6.76, 21.523], [-1.312, -2.25, 21.507], [-5.806, -3.754, 21.512], [-3.504, 0.771, 21.507], [-10.315, -1.534, 21.504], [-8.013, 3.022, 21.515], [-8.811, -2.274, 21.511], [-6.512, 2.286, 21.512], [-4.308, -4.502, 21.521], [-2.018, 0.008, 21.497], [-6.509, -1.505, 21.516], [-8.757, -5.995, 21.502], [-2.071, -3.741, 21.509], [-4.297, -8.259, 21.506], [-8.409, 0.384, 21.537], [-10.672, -4.124, 21.498], [-3.9, -1.874, 21.499], [-6.151, -6.382, 21.499], [-8.598, -3.438, 22.771], [-6.315, 1.068, 22.746], [-4.114, -5.686, 22.781], [-1.832, -1.181, 22.772], [-5.972, -2.572, 22.776], [-8.219, -7.054, 22.78], [-10.486, -0.324, 22.736], [-12.741, -4.808, 22.781], [-6.981, -3.928, 22.958], [-4.696, 0.552, 22.917], [-11.492, -1.678, 22.939], [-9.218, 2.79, 22.896], [-7.599, -2.07, 22.92], [-5.339, 2.46, 22.918], [-3.1, -4.328, 22.937], [-0.856, 0.208, 22.933], [-4.826, -2.212, 23.996], [-7.113, -6.675, 24.028], [-9.357, 0.043, 23.97], [-11.628, -4.415, 24.008], [-2.938, -1.575, 24.005], [-5.249, -6.053, 24.016], [-7.439, 0.681, 23.976], [-9.723, -3.788, 24.006], [-4.313, -0.584, 24.146], [-6.612, -5.052, 24.197], [-8.841, 1.662, 24.118], [-11.116, -2.793, 24.16], [-3.454, -3.207, 24.162], [-5.739, -7.669, 24.174], [-7.973, -0.947, 24.136], [-10.229, -5.406, 24.139], [-4.637, -3.402, 25.415], [-2.414, 1.134, 25.457], [-9.193, -1.103, 25.396], [-6.915, 3.389, 25.379], [-2.378, -2.662, 25.421], [-4.707, -7.073, 25.465], [-6.865, -0.418, 25.342], [-9.177, -4.84, 25.418], [-5.37, -1.162, 25.386], [-7.687, -5.616, 25.467], [-9.9, 1.068, 25.386], [-12.2, -3.315, 25.418], [-3.128, -0.385, 25.418], [-5.412, -4.901, 25.469], [-7.643, 1.893, 25.334], [-9.926, -2.605, 25.42], [-5.014, 1.509, 25.402], [-7.295, -2.994, 25.52], [-0.52, -0.756, 25.404], [-2.8, -5.252, 25.555], [-5.136, -2.333, 26.655], [-7.494, -6.805, 26.764], [-9.666, -0.052, 26.709], [-11.956, -4.51, 26.626], [-2.566, -1.474, 26.684], [-4.927, -5.926, 26.801], [-7.087, 0.784, 26.529], [-9.45, -3.673, 26.71], [-3.54, -2.879, 26.864], [-5.884, -7.332, 26.898], [-8.047, -0.601, 26.725], [-10.357, -5.104, 26.77], [-4.173, -0.944, 26.793], [-6.545, -5.398, 26.922], [-8.679, 1.325, 26.71], [-11.057, -3.058, 26.817]]}}], "notes_on_the_results": {"notes": ["in cell 1 the two interfaces together are rich in the semiconductor's anions, as the search could choose among a face's endings and add atoms; a real contact with fewer to draw on could have another barrier", "at electron barriers under 0.14 eV the Fermi level is inside r²SCAN's own conduction band, whose electrons may hold the barrier up", "in its cell the two crystals have mixed, so the interface isn't abrupt: the barrier there is that of the mixed layer found, and not of the contact's own crystal and face, and the interface energy includes the heat of that reaction, as far as this thin cell and short search let it go", "the search could add or remove atoms at the chemical potentials given, as if from a reservoir, and the interface energy includes what that gained; had the two crystals been their only source, with pure elements left over or the alloy's proportions shifted, the same cells would give 2.45 J/m², or less if those elements reacted in turn", "along (001) this ordered alloy is a stack of pure planes, and the search tried only three of each face's four endings, so which parent compound's layer meets the contact, and a surplus of up to a plane, may come from that limit or from only a slight preference"]}, "run_times": ["structure search with the learned potential PET-MAD (283 atoms): 1,796 s on 16 vCPUs (AMD EPYC).", "r²SCAN relaxation in our DFT code (283 atoms): 892 s on 60 vCPUs (Intel Xeon).", "r²SCAN single point in our DFT code (283 atoms): 2,273 s on 60 vCPUs (Intel Xeon)."]}